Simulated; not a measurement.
{"formula": "Nb2Ru3Al", "space_group": "Cmmm", "property": "relaxed structure and formation energy", "method": {"name": "r²SCAN", "program": "dft", "known_error": "On alloys and other crystals with few anions or none in our tests, it missed measured formation enthalpies by 0.05 eV per atom and volumes by 1.5% on average. Its competing phases and elements may have used any of our builds. Put on one zero, their energies agreed within 0.13 meV per atom in nine of ten, but about one magnetic run in fifty ended in another state."}, "notes": ["A learned potential took the relaxation's first steps, and DFT finished it. No distortion of lower symmetry was looked for, except any that an order of spins or orbitals brings, so the crystal may be unstable against one.", "The hull is built from a list of measured and predicted phases of these elements, in the same method. Most of those were relaxed by a learned potential and then loosely by DFT, which in a few left the potential's cell as it was.", "In our tests the cohesive energies of 22 transition metals missed by 0.4 eV per atom on average, and a compound carries its elements' errors in proportion.", "The states at the Fermi level are averaged over about 0.1 eV.", "A label such as Ru1 counts that element's sites, in the structure's order.", "The formation energy is relative to bcc Nb, hcp Ru and fcc Al.", "Our list of phases has no other structure of this formula, so none was compared."], "values": {"formation_energy_eV_per_atom": -0.516, "energy_above_hull_meV_per_atom": 86, "cohesive_energy_eV_per_atom": 6.41, "band_gap_eV": 0.0, "states_at_fermi_level_per_eV_per_atom": 0.51, "unenhanced_sommerfeld_coefficient_mJ_per_K2_per_mol_of_atoms": 1.19, "density_g_per_cm3": 9.55, "volume_Å3_per_atom": 14.95, "magnetic_order": "none", "dimensions_of_bonding": 3, "is_polar": false, "nearest_neighbours_Å": {"Nb–Ru": 2.66, "Ru–Al": 2.66}, "neighbours": {"Nb": "8 Ru (2 at 2.66, 4 at 2.68 and 2 at 2.76 Å), 2 Al at 3.07 Å and 4 Nb (2 at 3.11 and 2 at 3.16 Å)", "Ru1": "4 Nb at 2.66 Å, 4 Al at 2.68 Å and 6 Ru (4 at 3.07 and 2 at 3.11 Å)", "Ru2": "2 Al at 2.66 Å, 6 Nb (4 at 2.68 and 2 at 2.76 Å) and 6 Ru (2 at 3.07, 2 at 3.11 and 2 at 3.16 Å)", "Al": "8 Ru (4 at 2.66 and 4 at 2.68 Å), 4 Nb at 3.07 Å and 2 Al at 3.11 Å"}, "lowest_mixture_of_other_formulas": [{"formula": "Ru2NbAl", "space_group": "Fm-3m", "share_of_atoms": 0.667, "formation_energy_eV_per_atom": -0.749, "structure_is_from": "the Materials Project"}, {"formula": "NbRu", "space_group": "Immm", "share_of_atoms": 0.333, "formation_energy_eV_per_atom": -0.309, "structure_is_by_analogy": true}], "energy_above_that_mixture_meV_per_atom": 86}, "structure": {"cell": {"a": 4.365, "b": 13.218, "c": 3.11}, "sites": [["Nb", "4i", 0, 0.3364, 0], ["Ru", "2c", 0.5, 0, 0.5], ["Ru", "4j", 0, 0.1635, 0.5], ["Al", "2a", 0, 0, 0]], "relaxed_in": "r²SCAN", "before_relaxation": {"source": "a calculated one from the Alexandria database", "space_group": "Cmmm", "cell": {"a": 4.396, "b": 13.311, "c": 3.135}, "sites": [["Nb", "4i", 0, 0.3359, 0], ["Ru", "2c", 0.5, 0, 0.5], ["Ru", "4j", 0, 0.163, 0.5], ["Al", "2a", 0, 0, 0]]}}, "notes_on_the_results": {"notes": ["No lower state came from starting with parallel or opposed spins. The first, coarse run had moments, which died in the relaxation."]}, "run_times": {"relaxation_and_ground_state": ["The learned potential PET-MAD, first guess at the structure, which DFT may not use (6 atoms): 11 s on 4 vCPUs (Intel Xeon).", "r²SCAN single point, 12 runs: from 7 s (6 atoms, 384 k-points, light settings) to 42 s (12 atoms, 168 k-points, spin-polarised, light settings) on 4 vCPUs (Intel Xeon), summing to 4.3 min.", "r²SCAN relaxation, 3 runs (6 atoms): from 6 s (972 k-points, 5 steps) to 17 s (384 k-points, spin-polarised, 6 steps) on 16 vCPUs, summing to 33 s.", "r²SCAN single point with band energies (6 atoms, 486 k-points, bands at 375 k-points): 5 s on 16 vCPUs (AMD EPYC).", "Together these used 28 vCPU-minutes."]}}